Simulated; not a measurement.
{"material": "Fd-3m YPt₂(100) on Fm-3m ScAs(100)", "family": "joints between two conductors", "design": {"substrate": "ScAs", "film": "YPt2", "fit": 1}, "method": "One abrupt interface between two stoichiometric slabs in vacuum, at 0 K, with the film strained to the substrate. Indices are on the axes of each space group's standard setting. Each crystal was relaxed beforehand in r²SCAN+rVV10 in VASP. The learned potential PET-MAD ranked its faces and endings, and with D3 chose the arrangement, and but for magnetic metals and some other magnets set the film's thinning and inner displacements and each slab's far face, which DFT holds as they are. r²SCAN+rVV10 in our DFT code (PAW, 480 eV, dipole correction) relaxed up to 6 Å on each side of the interface, and the same atoms of each slab alone, for up to three pairs of endings. The values are those of the pair with the highest work of separation less the cost of its two cuts, which is the potential's less what the bare slabs gain in DFT.", "check_against_measurements": {"summary": "The works were compared with published values for 30 pairs. The 6 pairs of solid elements, whose values rest on estimated surface energies, were 0.27 J/m² off (root mean square), but the 24 of a metal on a carbide, nitride or boride, mostly measured as liquid drops and then raised by 28% (the median by which the solid metals' calculated surface energies exceed their liquids' measured surface tensions), were 1.3 J/m² too high on average, and their differences hardly beat predicting none (1.15 against 1.26 J/m²). The work functions of 41 faces, nearly all of elements, were 0.31 eV off, and 0.11 eV too low on average. Works between other compounds, and the distance, are unchecked. About a fifth of the library was added after this comparison: most of its magnets, ordered alloys and semimetals, every crystal of over 24 atoms, and those with Pr, Nd or a noble gas.", "properties": {"work of separation": {"bar": "missed, with an error in a change of 1.18 J/m², against a bar of 0.45 and 1.44 for predicting no change", "least_change_taken_as_resolved": "1.45 J/m²"}, "contact potential": {"bar": "missed, with an error in a change of 0.41 eV, against a bar of 0.30 and 0.82 for predicting no change", "least_change_taken_as_resolved": "0.45 eV"}}}, "warnings": ["Nothing tests how far the two crystals would react in time, or whether this interface could be grown. Other faces, endings or oxygen contents can give very different values."], "caution": "Some of these results are doubtful; see the notes after them.", "substrate": {"formula": "ScAs", "space_group": "Fm-3m", "lattice_lengths_A": [5.47, 5.47, 5.47], "face": "(100)", "cells_in_the_ending": 1, "outer_planes_before_relaxing": "ScAs, ScAs at 2.7 Å", "on_the_relaxed_bare_face": "each element's outermost atom lies at a depth of 0.0 Å for As and 0.2 Å for Sc", "bare_work_function_eV": 4.34}, "film": {"formula": "YPt2", "space_group": "Fd-3m", "lattice_lengths_A": [7.633, 7.633, 7.633], "face": "(100)", "cells_in_the_ending": 1, "outer_planes_before_relaxing": "Pt₂, Y at 1.0 Å, Pt₂ at 1.9 Å, Y at 2.9 Å", "on_the_relaxed_bare_face": "each element's outermost atom lies at a depth of 0.0 Å for Pt and 0.7 Å for Y", "note": "The lattice lengths are the unstrained crystal's, and the bare levels the strained film's.", "bare_work_function_eV": 4.45}, "fit": "1 cell of YPt₂(100) on 2 of ScAs(100), with [01-1] along [001], in 29.9 Å² and 41 atoms; the film is strained by +1.4% and +1.4% in the plane and −1.2% along its normal", "values": {"work_of_separation_J_per_m2": 2.31, "shortest_distance_across_A": 2.67, "contact_potential_eV": 0.11}, "standard_errors": {}, "definitions": {"work_of_separation_J_per_m2": "The energy to part the interface into two relaxed slabs, with the film still strained.", "shortest_distance_across_A": "The shortest distance between an atom of the substrate and one of the film.", "contact_potential_eV": "The film's work function less the substrate's, on the bare faces that join."}, "search": ["the learned potential PET-MAD, with D3's dispersion, relaxed 30 placings of 3 pairs of endings, and has a work of separation of 2.37 J/m² for this one", "ScAs ends, before relaxing and in one cell of its face, in ScAs, ScAs at 2.7 Å", "YPt₂ ends, before relaxing and in one cell of its face, in Pt₂, Y at 1.0 Å, Pt₂ at 1.9 Å, Y at 2.9 Å"], "other_endings": ["in the same DFT with YPt₂ ending in Pt, Y at 1.0 Å, Pt₂ at 1.9 Å, Y at 2.9 Å (the cut goes through a plane of Pt₂, and leaves it partly filled, with Pt), which ranks 0.43 J/m² behind: contact potential −0.40 eV and work of separation 1.80 J/m², with a bare work function of 3.94 eV for YPt₂ and Pt–As nearest across (its joined cell's furthest atom, of Pt, moved 0.47 Å)", "in the same DFT with YPt₂ ending in Y, Pt₂ at 1.0 Å, Y at 1.9 Å, Pt₂ at 2.9 Å, which ranks 0.77 J/m² behind: contact potential −1.20 eV and work of separation 1.53 J/m², with a bare work function of 3.14 eV for YPt₂ and Pt–As nearest across (its joined cell's furthest atom, of As, moved 0.50 Å)"], "bonding": "shortest distance across 2.67 Å (Pt–As, the film's atom first); contacts within 1.17 times their covalent radii and 0.7 Å of both atoms' shortest: Pt–As 13.4 per nm² at 2.67–2.74 Å, Pt–Sc 13.4 per nm² at 2.84–2.89 Å, Y–As 3.3 per nm² at 2.96 Å, Y–Sc 3.3 per nm² at 3.39 Å", "structure": {"cell_A": [[3.868, 3.868, 0.0], [-3.868, 3.868, 0.0], [0.0, 0.0, 38.4]], "symbols": "Sc As Sc As Sc As Sc As Sc As Sc As Sc As Sc As Sc As Sc As Y Pt Pt Y Pt Pt Y Pt Pt Y Pt Pt Y Pt Pt Y Pt Pt Y Pt Pt", "substrate_atoms": 20, "positions_from_the_learned_potential_A": [[-0.0, 0.0, 6.95], [1.94, 1.94, 6.76], [1.93, 1.94, 9.56], [3.87, 3.87, 9.58], [0.0, 0.0, 12.3], [1.93, 1.93, 12.3], [-1.92, 5.79, 15.03], [3.86, 3.87, 14.97], [0.0, 0.0, 17.57], [1.9, 1.97, 17.85], [-0.0, 3.87, 6.95], [-1.93, 1.94, 6.76], [-1.93, 1.94, 9.56], [-0.0, 3.87, 9.58], [0.0, 3.87, 12.3], [1.93, 5.8, 12.3], [-1.94, 1.94, 15.01], [0.01, 3.86, 15.04], [0.0, 3.86, 17.72], [1.94, 5.79, 17.91], [-1.0, 4.87, 31.64], [-0.08, 1.9, 30.89], [1.97, 3.96, 30.9], [0.93, 6.8, 29.85], [-0.04, 3.9, 29.08], [1.9, 1.98, 29.06], [-0.99, 1.0, 28.08], [-0.03, 5.83, 27.17], [-1.96, 3.9, 27.17], [0.94, 2.93, 26.24], [-0.02, 0.03, 25.3], [-1.96, 1.97, 25.3], [-1.01, 4.86, 24.35], [-0.09, 1.9, 23.37], [1.85, 3.84, 23.5], [0.91, 6.81, 22.47], [-0.04, 3.9, 21.62], [1.92, 1.96, 21.62], [2.78, 4.89, 20.57], [-0.06, 5.9, 19.72], [-2.04, 3.95, 19.71]], "relaxed_positions_A": [[-0.0, 0.0, 6.95], [1.94, 1.94, 6.76], [1.93, 1.94, 9.56], [3.87, 3.87, 9.58], [0.0, 0.0, 12.3], [1.93, 1.93, 12.3], [-1.93, 5.8, 15.04], [3.86, 3.88, 14.99], [0.0, 0.0, 17.59], [1.89, 1.97, 17.86], [-0.0, 3.87, 6.95], [-1.93, 1.94, 6.76], [-1.93, 1.94, 9.56], [-0.0, 3.87, 9.58], [0.0, 3.87, 12.3], [1.93, 5.8, 12.3], [-1.94, 1.94, 15.01], [0.0, 3.87, 15.04], [-0.0, 3.87, 17.72], [1.94, 5.79, 17.92], [-1.02, 4.88, 31.68], [-0.1, 1.91, 30.94], [1.95, 3.97, 30.94], [0.92, 6.81, 29.89], [-0.05, 3.91, 29.13], [1.88, 1.99, 29.1], [-1.01, 1.01, 28.13], [-0.04, 5.84, 27.21], [-1.97, 3.91, 27.21], [0.93, 2.94, 26.29], [-0.04, 0.04, 25.34], [-1.97, 1.98, 25.34], [-1.0, 4.85, 24.38], [-0.08, 1.92, 23.42], [1.85, 3.85, 23.53], [0.9, 6.82, 22.51], [-0.01, 3.89, 21.62], [1.94, 1.92, 21.69], [2.77, 4.91, 20.63], [-0.08, 5.9, 19.75], [-2.04, 3.93, 19.77]], "largest_force_eV_per_A": 0.016}, "notes_on_the_results": {"warnings": ["ScAs has few states at its Fermi level, which its faces, strain or doping can therefore move, and it's calculated without spin–orbit coupling."]}, "run_times": ["structure search with the learned potential PET-MAD and D3 (41 atoms): 181 s on 16 vCPUs (AMD EPYC).", "r²SCAN+rVV10 relaxation of a slab in our DFT code, 7 runs (20 to 41 atoms): 35 to 101 s each on 16 vCPUs (AMD EPYC).", "r²SCAN+rVV10 single point of a slab in our DFT code, 7 runs (20 to 41 atoms): 58 to 271 s each on 16 vCPUs (AMD EPYC)."]}